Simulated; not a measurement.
{"formula": "MoPt3", "space_group": "Pmmn", "property": "relaxed structure and formation energy", "method": {"name": "r²SCAN", "program": "our DFT code", "known_error": "On alloys and other crystals with few anions or none in our tests, it missed measured formation enthalpies by 0.05 eV per atom and volumes by 1.5% on average. Its competing phases and elements may have used any of our builds. Put on one zero, their energies agreed within 0.13 meV per atom in nine of ten, but about one magnetic run in fifty ended in another state."}, "notes": ["A learned potential took the relaxation's first steps, and DFT finished it. No distortion of lower symmetry was looked for, except any that an order of spins or orbitals brings, so the crystal may be unstable against one.", "The values with spin–orbit coupling rest on a further run, with no atom moved. All the others leave it out. In our tests on six compounds, our DFT code and VASP differed by 0.01 eV per atom on average in the coupling's effect on the formation energy.", "The hull is built from a list of measured and predicted phases of these elements, in the same method. Most of those were relaxed by a learned potential and then loosely by DFT, which in a few left the potential's cell as it was.", "In our tests the cohesive energies of 22 transition metals missed by 0.4 eV per atom on average, and a compound carries its elements' errors in proportion.", "The states at the Fermi level are averaged over about 0.1 eV.", "A label such as Pt1 counts that element's sites, in the structure's order.", "The formation energy is relative to bcc Mo and fcc Pt."], "values": {"formation_energy_eV_per_atom": -0.301, "energy_above_hull_meV_per_atom": 18, "cohesive_energy_eV_per_atom": 5.97, "band_gap_eV": 0.0, "states_at_fermi_level_per_eV_per_atom": 0.71, "unenhanced_sommerfeld_coefficient_mJ_per_K2_per_mol_of_atoms": 1.67, "density_g_per_cm3": 18.61, "volume_Å3_per_atom": 15.2, "magnetic_order": "none", "formation_energy_with_spin_orbit_eV_per_atom": -0.287, "band_gap_with_spin_orbit_eV": 0.0, "states_at_fermi_level_with_spin_orbit_per_eV_per_atom": 0.74, "dimensions_of_bonding": 3, "is_polar": false, "nearest_neighbours_Å": {"Mo–Pt": 2.73, "Pt–Pt": 2.73}, "neighbours": {"Mo": "12 Pt at 2.73 to 2.80 Å [anticuboctahedron]", "Pt1": "8 Pt (2 at 2.73, 4 at 2.82 and 2 at 2.84 Å) and 4 Mo (2 at 2.73 and 2 at 2.74 Å) [anticuboctahedron]", "Pt2": "8 Pt at 2.73 to 2.84 Å and 4 Mo (2 at 2.79 and 2 at 2.80 Å) [anticuboctahedron]"}, "shortest_distances_of_other_pairs_Å": {"Mo–Mo": 3.9}, "lowest_mixture_of_other_formulas": [{"formula": "MoPt4", "space_group": "I4/m", "share_of_atoms": 0.625, "formation_energy_eV_per_atom": -0.279, "structure_is_by_analogy": true}, {"formula": "MoPt2", "space_group": "Immm", "share_of_atoms": 0.375, "formation_energy_eV_per_atom": -0.387, "structure_is_from": "the Materials Project"}], "energy_above_that_mixture_meV_per_atom": 18}, "structure": {"origin_choice": 2, "cell": {"a": 4.566, "b": 5.484, "c": 4.854}, "sites": [["Mo", "2a", 0.25, 0.25, 0.1617], ["Pt", "2b", 0.25, 0.75, 0.1482], ["Pt", "4e", 0.25, 0.5006, 0.662]], "relaxed_in": "r²SCAN", "before_relaxation": {"source": "a calculated one from the Alexandria database", "space_group": "Pmmn", "origin_choice": 2, "cell": {"a": 4.593, "b": 5.534, "c": 4.889}, "sites": [["Mo", "2a", 0.25, 0.25, 0.1621], ["Pt", "2b", 0.25, 0.75, 0.1489], ["Pt", "4e", 0.25, 0.5006, 0.6623]]}}, "notes_on_the_results": {"notes": ["Learned potentials relaxed some other structures of this formula and put them higher, and DFT didn't calculate them, so one may still be lower. The nearest are in space groups I4/mmm and Pmm2, and are estimated to lie about 25 and 110 meV per atom higher.", "The relaxed crystal is itself among the listed phases, one built by analogy with a form of MoNi₃.", "No lower state came from starting with parallel or opposed spins."]}, "run_times": {"relaxation_and_ground_state": ["The learned potential PET-MAD, first guess at the structure, which DFT may not use (8 atoms): 9 s on 4 vCPUs (Intel Xeon).", "Our DFT code, r²SCAN single point, 7 runs (8 atoms): from 9 s (256 k-points, light settings) to 26 s (256 k-points, spin-polarised, light settings) on 4 vCPUs (AMD EPYC), summing to 1.9 min.", "Our DFT code, r²SCAN single point, 4 runs (16 atoms, 128 k-points, spin-polarised, light settings): 12 to 15 s each on 16 vCPUs (AMD EPYC), summing to 53 s.", "Our DFT code, r²SCAN relaxation (8 atoms, 300 k-points, 6 steps): 10 s on 16 vCPUs (AMD EPYC).", "Our DFT code, r²SCAN single point with band energies (8 atoms, 360 k-points, bands at 308 k-points): 8 s on 16 vCPUs (AMD EPYC).", "Our DFT code, r²SCAN single point with density of states (8 atoms, 192 k-points, 1,536-point k-mesh for the density of states): 6 s on 16 vCPUs (AMD EPYC).", "Our DFT code, r²SCAN+SOC single point with density of states (8 atoms, 192 k-points, 1,536-point k-mesh for the density of states): 30 s on 16 vCPUs (AMD EPYC).", "Together these used 37 vCPU-minutes."]}}